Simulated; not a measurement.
{"formula": "GaP", "space_group": "F-43m", "property": "the optical frequencies, with the atoms that move in each", "method": {"name": "lattice dynamics at Γ, starting from the crystal as relaxed in revPBE+D3", "program": "our DFT code", "run_in": "revPBE+D3", "as_run": ["Our DFT code calculated the vibrations at Γ by perturbation theory in revPBE+D3, for the relaxed crystal."], "in_general": "The harmonic frequencies at the zone centre of the primitive cell are calculated in the ground state's own method and magnetic order, for a metal or an insulator. They leave out the longitudinal shift, anharmonicity and the rest of the zone, so they can't show that a crystal is stable. Against 15 or more crystals' measurements, r²SCAN's and HSE06's highest frequency was typically 2 or 3% off, more if soft. Our DFT code gives the force constants, or VASP the forces on displaced atoms, from which our own scripts take them. The scripts impose the crystal's symmetry and the acoustic sum rule, and find the modes."}, "notes": ["Our DFT code calculated the vibrations at Γ by perturbation theory in revPBE+D3, for the relaxed crystal."], "values": {"lowest_optical_vibration_at_Γ_in_cm⁻¹": 367, "highest_vibration_at_Γ_without_the_longitudinal_shift_in_cm⁻¹": 367}, "structure": {"cell": {"a": 5.42}, "sites": [["Ga", "4a", 0, 0, 0], ["P", "4c", 0.25, 0.25, 0.25]], "relaxed_in": "revPBE+D3", "starting_structure": "a measured one from the Crystallography Open Database"}, "notes_on_the_results": {"notes": ["Optical vibrations at Γ in cm⁻¹: 367 (×3). Its kinetic energy is 69% P and 31% Ga. In a polar crystal these are the transverse frequencies.", "Each element's frequency in cm⁻¹, if one of its atoms moved in every primitive cell, all in step, with the other atoms held, as a root mean square over sites and directions: Ga 203 and P 305. That leaves out the forces between an atom and its own copies, the nearest 3.8 Å away, so an atom that moved alone could be far faster. The root mean square of all the frequencies at Γ, with the three acoustic ones as zero, is 259 cm⁻¹."]}, "run_times": {"this_calculation": ["Our DFT code, revPBE+D3 DFPT Γ-point phonons with their ground state (2 atoms, 7×7×7 k-mesh): 3 s on 4 vCPUs (Intel Xeon)."]}}